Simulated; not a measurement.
{"formula": "Ti3ON", "space_group": "R3c", "property": "electric field gradients and quadrupole couplings", "method": {"name": "r²SCAN", "program": "dft", "known_error": "In our tests on 74 crystals, 83 quadrupole couplings of various elements lay typically 10% from the measured ones, and within 25% four times in five, though small ones can be far off."}, "notes": ["The gradients are for atoms at rest. Vzz is the tensor's principal value of largest size. A coupling is the size of eQVzz/h, for the isotope's tabulated quadrupole moment Q (Stone, IAEA, INDC(NDS)-0833, 2021)."], "caution": "Some of these results are doubtful; see the notes after them.", "values": {"sites": {"Ti": {"Vzz_1e21_V_per_m2": -3.85, "asymmetry": 0.88, "isotope": "49Ti", "quadrupole_coupling_size_MHz": 23.0, "highest_NQR_line_MHz": 4.52}, "O": {"Vzz_1e21_V_per_m2": -1.32, "asymmetry": 0.0, "isotope": "17O", "quadrupole_coupling_size_MHz": 0.816, "highest_NQR_line_MHz": 0.245}, "N": {"Vzz_1e21_V_per_m2": -0.79, "asymmetry": 0.0, "Vzz_axis": "along c", "isotope": "14N", "quadrupole_coupling_size_MHz": 0.391, "highest_NQR_line_MHz": 0.293}}}, "structure": {"cell": {"a": 5.161, "c": 14.45}, "sites": [["Ti", "18b", 0.0033, 0.3291, 0], ["O", "6a", 0, 0, 0.0903], ["N", "6a", 0, 0, 0.4115]], "relaxed_in": "r²SCAN", "starting_structure": "a calculated one from the Alexandria database"}, "ground_state": {"method": "r²SCAN", "program": "dft", "energy_above_hull_meV_per_atom": 51, "magnetic_order": "none"}, "notes_on_the_results": {"notes": ["By Löwdin's projections, N's p orbital along the axis of Vzz holds 1.43 electrons, and the two across it 1.42 each on average. These counts move charge from anions to cations, so they compare only between sites with like neighbours, and to about 0.03 electron. In our tests an imbalance of under 0.2 electron followed the gradient poorly.", "At Ti and O, a coarser mesh of k-points may change the gradient by up to a quarter, or by 0.04 × 10²¹ V/m² where it is small.", "Where the asymmetry is near 1, Vzz's sign and axis say little."]}, "run_times": {"this_property": ["r²SCAN single point with electric field gradients, 2 runs (10 atoms): 11 s (2,000 k-points) and 18 s (3,584 k-points) on 16 vCPUs (AMD EPYC).", "r²SCAN single point (10 atoms, 800 k-points): 23 s on 4 vCPUs (AMD EPYC).", "Together these used 9.3 vCPU-minutes."]}}